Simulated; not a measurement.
{"formula": "GdPt", "space_group": "Pnma", "property": "relaxed structure and ground state", "method": {"name": "PBEsol", "program": "VASP 6.6.1", "in_general": "The crystal is relaxed with density functional theory in VASP, a plane-wave PAW code, using PBEsol, a GGA functional, with spin. DFT starts from a learned potential's guess (PET-MAD or PET-OMat) where that lies near the starting structure, and from the starting structure too where the guess goes far. A few collinear magnetic orders are tried wherever a moment survives, and the relaxation keeps the starting symmetry unless such an order lowers it. All this is at 0 K, for perfectly ordered crystals, without zero-point energy, spin–orbit coupling, a Hubbard U or long-range dispersion forces. VASP gives the energies, forces and stresses, and our own optimiser moves the atoms and the cell, with the stress corrected for the finite cutoff."}, "caution": "Some of these results are doubtful; see the notes after them.", "structure": {"cell": {"a": 7.047, "b": 4.47, "c": 5.557}, "sites": [["Gd", "4c", 0.1821, 0.25, 0.1415], ["Pt", "4c", 0.0434, 0.25, 0.6546]], "relaxed_in": "PBEsol", "starting_structure": "a measured one from the Crystallography Open Database", "before_relaxation": {"space_group": "Pnma", "cell": {"a": 7.164, "b": 4.458, "c": 5.574}, "sites": [["Gd", "4c", 0.185, 0.25, 0.144], ["Pt", "4c", 0.04, 0.25, 0.653]]}}, "values": {"volume_Å3_per_atom": 21.88, "density_g_per_cm3": 13.37, "formation_energy_eV_per_atom": -1.188, "band_gap_eV": 0.0, "magnetic_order": "ferromagnetic", "net_spin_moment_μB_per_formula_unit": 7.14, "largest_atomic_spin_moment_μB": 6.96}, "measured": ["Measured at an unlisted temperature: a = 7.164 Å, b = 4.458 Å and c = 5.574 Å (Acta Crystallographica 14, 946, 1961; COD 2310168). The relaxed volume is 1.7% smaller. In the measured cell, the relaxed fractional coordinates put every atom within 0.03 Å of its measured place."], "notes_on_the_results": {"notes": ["Relaxed GdPt: space group Pnma, 8 atoms in the primitive cell, 21.88 Å³ per atom, 13.37 g/cm³", "Neighbours: Gd has 7 Pt at 2.88 to 3.03 Å and 8 Gd (4 at 3.69, 2 at 3.72 and 2 at 3.75 Å). Pt has 7 Gd at 2.88 to 3.03 Å and 2 Pt at 2.88 Å.", "Formation energy: −1.188 eV per atom, from hcp Gd (space group P6_3/mmc, antiferromagnetic in PBEsol, unlike the real metal) and fcc Pt (space group Fm-3m).", "Magnetism: undecided, since the lowest states are too close to rank with confidence. One has opposed spins and no net moment, and the results here are for another, which is ferromagnetic, with a net moment of 7.14 μB per formula unit (μ₀M = 1.901 T). The moments within atomic spheres, whose radii are about 0.4 of each atom's shortest bond and so grow with it, are Gd 6.96 μB.", "This is the lowest state found from 13 collinear starts. On the structure relaxed from parallel spins, rougher runs with fewer k-points give the states these energies in meV per Gd, by the share of Gd–Gd pairs that are opposed: half at 3.69 Å, all at 3.72 Å and none at 5.56 Å, −1.1; half at 3.69 Å, all at 3.72 Å and all at 5.56 Å, −0.6; half at 3.69 Å, half at 3.72 Å and none at 5.56 Å, −0.2; parallel, 0; all at 3.69 Å, all at 3.72 Å and none at 5.56 Å, +2.7. With the full k-points, and relaxed only where that promised a gain, the best other state lies 0.3 meV per Gd higher. The list leaves out further states, from +1.9 up.", "Band gap (PBEsol): none, so it is a metal. The density of states at the Fermi level, averaged over about 0.1 eV, is 0.62 per eV per atom. Its spin polarisation is 3%, in favour of the minority spin."]}, "run_times": {"this_calculation": ["VASP, PBEsol single point, 11 runs (8 atoms, spin-polarised): from 61 s (36 k-points, light settings) to 3.7 min (240 k-points) on 16 vCPUs, summing to 19 min.", "VASP, PBEsol single point, 9 runs (16 atoms, spin-polarised): from 3.1 min (72 k-points, light settings) to 6.3 min (120 k-points) on 32 vCPUs, summing to 37 min.", "The learned potential PET-OMat, finite-difference Hessian to precondition DFT's relaxation (8 atoms): 12 s on 4 vCPUs (AMD EPYC).", "VASP, PBEsol relaxation (8 atoms, 120 k-points, spin-polarised, 4 steps): 14 min on 16 vCPUs (AMD EPYC).", "VASP, PBEsol single point with band energies (8 atoms, 240 k-points, bands at 150 k-points, spin-polarised): 9.1 min on 16 vCPUs (AMD EPYC).", "Together these used 31 vCPU-hours."]}}